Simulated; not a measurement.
{"material": "amorphous SiO₂/largely crystalline HfO₂ with an oxide layer of 50% B and 50% Sr", "family": "dipole layers between amorphous silica and largely crystalline hafnia", "design": {"dopant": "B", "codopant": "Sr", "share": 50}, "added_cations_1e14_per_cm2": {"B": 3.63, "Sr": 3.63}, "method": "Learned potentials made this structure. NEP89 quenched the two films, and PET-MAD relaxed them, and then, with every mass set to 25 u, melted the middle of the stack at 5000 K, held it at 3200 K for 4.5 ps, cooled it to 1400 K in 9 ps and then to 100 K, and relaxed it. r²SCAN at 500 eV (PAW, Γ point, dipole correction) then relaxed it for up to 12 steps, towards 0.12 eV/Å. Atoms tagged 0 stayed where the potentials put them, and those tagged 2 moved as one body. The undoped stacks' and crystalline oxides' values were calculated beforehand in the DFT code, with the same PAW files. A threshold shift is the vacuum step of a blank, which is the same stack with a layer of HfO₂, less this stack's.", "check_against_measurements": "This method missed its check: for six elements, differences between mean shifts were 0.32 V off, where 0.25 was allowed and predicting no change gives 0.44. That supports a large change's direction, and not its size. The other quantities are unchecked. No measured shift was compared for B. Measured with Sr alone, in other stacks: the most negative of five caps of unknown dose (Kirsch et al., Applied Physics Letters, 2008), whose shifts were 0.25 to 0.6 V in size (Sivasubramani et al., VLSI Symposium 2007).", "limits": "There is no silicon channel, gate metal or fixed charge, and the layer was put at the interface by hand. The potentials have no explicit long-range electrostatics. PET-MAD's energies favour large dipoles more than r²SCAN's do, so it probably exaggerates differences between layers. The slab's free faces can set its gap. The melt's height is fixed by an assumed volume for each oxide, which the added thickness mostly repeats.", "note": "This is one small glass. Its step scatters from glass to glass by 0.6 to 1.2 V, depending on the layer, so only the mean of many is a prediction. A state's shares are as the DFT code divides it among the atoms, and another division would give other shares.", "zero_of_the_shifts": "The blank only adds HfO₂ to HfO₂, which should shift nothing, yet its vacuum step lies 0.26 ± 0.05 V from that of the stack with no layer, for an unknown cause. So the zero of these shifts is unsure by about that much, and those from the blank were mostly more negative than the measured ones.", "threshold_shift_of_all_cells_V": {"mean": -0.779, "standard_error": 0.09, "cells": 127, "mean_from_the_stack_with_no_layer": -0.516}, "r2SCAN": {"vacuum_step_hafnia_less_silica_eV": -0.698, "slab_gap_eV": 4.19, "highest_filled_state_shares": {"Si": 0.0, "O": 0.95, "Hf": 0.05, "Sr": 0.0, "B": 0.0}, "lowest_empty_state_shares": {"Si": 0.0, "O": 0.37, "Hf": 0.62, "Sr": 0.0, "B": 0.01}, "threshold_shift_V": -1.168, "largest_force_left_eV_per_angstrom": 0.342, "dopants": {"B": {"effective_coordination_number": 2.93, "oxygen_bond_angstrom": 1.37, "share_of_its_oxygens_on_Si": 0.36, "share_of_its_oxygens_on_Hf": 0.45}, "Sr": {"effective_coordination_number": 5.34, "oxygen_bond_angstrom": 2.565, "share_of_its_oxygens_on_Si": 0.6, "share_of_its_oxygens_on_Hf": 0.6}}, "Si_O_Si_bridges": 41, "oxygens_on_one_Si": 14, "O_O_bonds": 0}, "structure_from_the_learned_potentials": {"cell_angstrom": [10.5, 10.5, 29.0], "elements": "Si O O O O Si O Si O O O O O O O O Si O O O O Si Si O Si Si Si Si O O O O O O O O O Si O O O Si Si O O O Si O Si Si Si Si O O Si O O O O O O O Si Si O O Si Si O Si O O O O O O O Hf O O O O O O Hf Hf Hf Hf Hf Hf Hf O O Hf Hf Hf Hf Hf Hf Hf Hf Hf Hf O O O O O Hf O O O Hf O O Hf O O O O O O O O O O O O O Hf O O Hf O O O O O Hf O O O O O O O O Sr B B O B B O Sr O O O O O Sr Sr", "tags": "000001100110010111111111100010001000000110111110011101001001010011111110221112121112121112222121111112212212211121221112221222122211222211122112111111111111111111", "positions_angstrom": [[9.438, 1.567, 7.565], [3.667, 6.087, 7.725], [10.252, 8.343, 5.945], [7.912, 2.169, 7.718], [0.241, 3.894, 8.846], [0.523, 8.192, 12.324], [8.575, 9.956, 15.106], [0.986, 3.529, 7.473], [6.335, 0.138, 7.48], [6.42, 5.049, 11.328], [6.705, 10.238, 11.335], [3.45, 8.221, 9.248], [4.907, 9.695, 5.588], [1.945, 2.019, 10.536], [9.073, 8.654, 8.444], [3.85, 3.41, 11.662], [0.946, 5.298, 12.711], [8.609, 7.411, 15.696], [0.583, 5.102, 11.128], [7.436, 8.563, 13.32], [1.379, 6.882, 12.766], [5.38, 6.244, 11.193], [8.347, 2.244, 17.549], [2.396, 4.559, 13.098], [9.996, 4.837, 9.947], [6.342, 1.71, 7.835], [2.511, 9.424, 8.658], [1.383, 8.343, 6.148], [9.923, 8.313, 13.497], [2.467, 2.821, 7.595], [5.47, 8.047, 7.528], [5.261, 2.635, 7.019], [6.946, 2.346, 11.628], [9.355, 0.16, 6.785], [1.267, 4.969, 6.799], [10.402, 2.577, 6.709], [9.43, 6.233, 9.185], [3.481, 10.419, 6.0], [10.253, 1.352, 8.959], [1.648, 10.186, 9.756], [5.363, 6.419, 9.609], [2.72, 5.62, 6.478], [8.627, 8.443, 14.46], [8.767, 4.08, 10.777], [5.961, 1.694, 9.403], [5.592, 7.737, 11.833], [3.137, 1.925, 11.612], [7.583, 8.795, 6.2], [6.082, 9.27, 6.664], [6.015, 1.179, 10.921], [6.942, 8.678, 11.786], [9.222, 7.747, 9.769], [2.229, 6.995, 5.714], [10.26, 0.811, 11.511], [9.071, 9.065, 6.856], [2.196, 9.582, 5.429], [2.514, 1.362, 13.006], [1.453, 8.596, 7.754], [3.56, 4.339, 5.812], [7.883, 7.957, 10.684], [3.37, 10.364, 7.64], [10.424, 8.058, 10.822], [4.518, 7.212, 8.537], [3.714, 2.834, 6.498], [0.431, 0.488, 14.395], [7.553, 4.094, 13.373], [1.741, 0.036, 13.566], [7.461, 3.908, 11.73], [1.532, 9.437, 12.392], [0.687, 0.949, 10.242], [4.464, 1.011, 11.359], [3.457, 1.497, 5.569], [0.478, 9.906, 21.544], [3.982, 2.132, 21.752], [5.98, 5.796, 14.213], [2.791, 6.543, 16.324], [9.228, 6.144, 19.576], [7.48, 0.66, 23.133], [5.812, 3.659, 19.833], [7.476, 9.906, 21.546], [4.027, 3.486, 17.922], [2.23, 5.973, 19.173], [10.08, 1.374, 18.16], [5.728, 7.067, 23.564], [7.781, 4.786, 19.482], [3.98, 0.658, 23.131], [0.431, 4.981, 19.32], [7.391, 10.174, 19.486], [10.379, 0.264, 16.366], [2.229, 8.497, 22.028], [9.229, 3.25, 22.048], [9.227, 4.624, 23.518], [2.23, 1.81, 23.568], [9.067, 7.815, 18.055], [5.729, 8.497, 22.028], [1.433, 2.082, 18.466], [6.724, 0.081, 16.026], [3.612, 0.017, 16.156], [3.92, 9.813, 19.364], [3.833, 4.747, 19.461], [5.402, 2.017, 18.536], [7.478, 5.916, 23.143], [3.978, 5.917, 23.142], [3.177, 1.11, 18.99], [9.228, 7.066, 23.564], [5.727, 9.871, 23.495], [2.687, 9.698, 14.597], [2.227, 4.624, 23.517], [5.73, 3.249, 22.049], [5.605, 0.6, 19.979], [4.972, 6.344, 19.149], [7.791, 9.558, 17.57], [0.478, 5.916, 23.141], [2.089, 3.482, 19.935], [3.977, 4.657, 21.563], [0.48, 0.66, 23.132], [8.954, 8.818, 19.786], [8.278, 3.894, 17.688], [1.774, 1.103, 16.67], [0.478, 4.658, 21.562], [5.728, 4.625, 23.517], [7.479, 4.658, 21.562], [2.414, 8.584, 19.832], [0.479, 2.135, 21.753], [9.232, 9.869, 23.496], [2.228, 7.066, 23.562], [0.896, 3.824, 17.658], [3.979, 7.38, 21.747], [0.478, 7.38, 21.745], [9.229, 8.496, 22.029], [9.348, 3.626, 19.968], [6.705, 2.054, 16.923], [2.231, 3.249, 22.048], [9.23, 1.809, 23.57], [7.478, 7.38, 21.746], [7.481, 2.134, 21.754], [5.202, 0.17, 17.57], [8.981, 1.807, 16.07], [1.935, 7.512, 17.79], [5.732, 1.809, 23.571], [2.23, 9.871, 23.497], [7.149, 6.786, 18.463], [5.265, 9.466, 15.357], [3.974, 9.905, 21.544], [0.2, 8.975, 17.269], [6.489, 1.355, 14.37], [4.349, 1.772, 15.393], [4.173, 7.501, 14.337], [3.432, 4.571, 12.196], [5.467, 2.188, 14.694], [3.989, 5.788, 11.906], [5.985, 7.22, 19.039], [6.309, 4.547, 14.009], [3.206, 9.089, 17.498], [3.004, 4.082, 15.762], [10.442, 4.739, 13.773], [5.398, 3.544, 14.392], [0.122, 6.455, 17.674], [5.836, 8.514, 19.625], [7.718, 1.591, 18.962], [8.86, 1.419, 13.338], [9.371, 5.08, 15.771]]}, "structure_after_r2SCAN": {"cell_angstrom": [10.5, 10.5, 29.0], "elements": "Si O O O O Si O Si O O O O O O O O Si O O O O Si Si O Si Si Si Si O O O O O O O O O Si O O O Si Si O O O Si O Si Si Si Si O O Si O O O O O O O Si Si O O Si Si O Si O O O O O O O Hf O O O O O O Hf Hf Hf Hf Hf Hf Hf O O Hf Hf Hf Hf Hf Hf Hf Hf Hf Hf O O O O O Hf O O O Hf O O Hf O O O O O O O O O O O O O Hf O O Hf O O O O O Hf O O O O O O O O Sr B B O B B O Sr O O O O O Sr Sr", "tags": "000001100110010111111111100010001000000110111110011101001001010011111110221112121112121112222121111112212212211121221112221222122211222211122112111111111111111111", "positions_angstrom": [[9.438, 1.567, 7.565], [3.667, 6.087, 7.725], [10.252, 8.343, 5.945], [7.912, 2.169, 7.718], [0.241, 3.894, 8.846], [0.593, 8.284, 12.271], [8.637, 10.528, 14.628], [0.986, 3.529, 7.473], [6.335, 0.138, 7.48], [6.568, 5.228, 11.343], [6.762, 10.324, 11.229], [3.45, 8.221, 9.248], [4.907, 9.695, 5.588], [2.031, 2.072, 10.404], [9.073, 8.654, 8.444], [3.899, 3.518, 11.511], [1.007, 5.295, 12.64], [8.819, 8.122, 15.676], [0.664, 5.125, 11.059], [7.413, 8.707, 13.306], [1.244, 6.893, 12.802], [5.459, 6.352, 11.17], [8.345, 3.074, 17.167], [2.481, 4.635, 13.007], [10.038, 4.865, 9.922], [6.342, 1.71, 7.835], [2.511, 9.424, 8.658], [1.383, 8.343, 6.148], [9.891, 8.504, 13.307], [2.467, 2.821, 7.595], [5.47, 8.047, 7.528], [5.261, 2.635, 7.019], [6.953, 2.484, 11.564], [9.355, 0.16, 6.785], [1.267, 4.969, 6.799], [10.402, 2.577, 6.709], [9.43, 6.233, 9.185], [3.481, 10.419, 6.0], [10.253, 1.352, 8.959], [1.678, 10.207, 9.756], [5.392, 6.426, 9.586], [2.72, 5.62, 6.478], [8.711, 8.957, 14.298], [8.843, 4.084, 10.744], [5.942, 1.745, 9.384], [5.672, 7.845, 11.782], [3.194, 2.023, 11.521], [7.583, 8.795, 6.2], [6.082, 9.27, 6.664], [6.061, 1.272, 10.91], [7.016, 8.8, 11.74], [9.297, 7.766, 9.765], [2.229, 6.995, 5.714], [10.4, 0.908, 11.519], [9.071, 9.065, 6.856], [2.196, 9.582, 5.429], [2.508, 1.511, 12.893], [1.453, 8.596, 7.754], [3.56, 4.339, 5.812], [8.002, 8.019, 10.726], [3.37, 10.364, 7.64], [10.56, 8.109, 10.738], [4.518, 7.212, 8.537], [3.714, 2.834, 6.498], [0.663, 0.573, 14.469], [7.808, 4.282, 13.273], [1.924, 0.136, 13.57], [7.523, 3.999, 11.676], [1.668, 9.457, 12.468], [0.758, 1.004, 10.206], [4.524, 1.092, 11.381], [3.457, 1.497, 5.569], [0.88, 10.519, 21.266], [4.384, 2.745, 21.475], [6.818, 6.073, 14.514], [3.259, 6.996, 16.21], [9.622, 6.743, 19.336], [7.883, 1.273, 22.855], [6.178, 4.272, 19.55], [7.879, 10.519, 21.268], [4.297, 4.071, 17.7], [2.575, 6.55, 19.005], [10.801, 1.555, 18.308], [6.131, 7.68, 23.286], [8.139, 5.438, 19.237], [4.382, 1.271, 22.854], [0.791, 5.496, 19.014], [7.855, 10.845, 19.187], [10.664, 0.718, 16.505], [2.631, 9.11, 21.751], [9.632, 3.863, 21.771], [9.63, 5.237, 23.24], [2.633, 2.423, 23.29], [9.498, 8.33, 17.839], [6.132, 9.11, 21.751], [1.922, 2.57, 18.272], [7.096, 0.767, 15.779], [3.95, 0.533, 15.964], [4.422, 10.323, 19.119], [4.202, 5.375, 19.201], [5.666, 2.614, 18.329], [7.881, 6.53, 22.865], [4.381, 6.53, 22.865], [3.717, 1.625, 18.616], [9.631, 7.679, 23.286], [6.13, 10.484, 23.218], [3.071, 9.993, 14.523], [2.629, 5.237, 23.24], [6.133, 3.862, 21.772], [6.052, 1.205, 19.759], [5.34, 6.988, 18.866], [8.493, 10.333, 17.278], [0.881, 6.529, 22.864], [2.518, 4.044, 19.688], [4.38, 5.27, 21.286], [0.882, 1.273, 22.854], [9.322, 9.403, 19.534], [8.547, 4.665, 17.348], [2.122, 1.577, 16.455], [0.88, 5.271, 21.284], [6.131, 5.238, 23.239], [7.882, 5.272, 21.285], [2.843, 9.181, 19.557], [0.882, 2.748, 21.475], [9.634, 10.482, 23.219], [2.63, 7.679, 23.284], [1.239, 4.258, 17.434], [4.382, 7.993, 21.469], [0.88, 7.993, 21.467], [9.632, 9.109, 21.751], [9.682, 4.232, 19.66], [6.805, 2.916, 16.6], [2.633, 3.862, 21.771], [9.632, 2.422, 23.293], [7.881, 7.993, 21.468], [7.884, 2.748, 21.476], [5.741, 0.736, 17.369], [9.251, 2.305, 16.064], [2.356, 8.05, 17.606], [6.134, 2.422, 23.293], [2.633, 10.484, 23.219], [7.537, 7.387, 18.194], [5.67, 10.108, 15.137], [4.377, 10.518, 21.266], [0.701, 9.405, 17.146], [6.705, 2.014, 14.216], [4.515, 2.334, 15.158], [4.959, 7.908, 14.606], [3.529, 4.656, 12.123], [5.617, 2.776, 14.476], [4.117, 5.875, 11.93], [6.381, 7.83, 18.761], [6.696, 4.878, 13.982], [3.789, 9.528, 17.276], [3.05, 4.567, 15.638], [10.551, 4.585, 13.671], [5.513, 4.124, 14.079], [0.528, 6.932, 17.412], [6.286, 9.132, 19.329], [8.082, 2.279, 18.568], [9.494, 2.09, 13.347], [9.241, 5.784, 15.273]]}, "run_times": ["melt and quench of 2 cells with the learned potential PET-MAD, 64 runs (162 atoms): 2,868 to 6,389 s each on 4 vCPUs (AMD EPYC).", "r²SCAN relaxation, 128 runs (162 atoms): 114 to 1,656 s each on 16 vCPUs (AMD EPYC, Intel Xeon).", "HSE06 single point, 4 runs (162 atoms): 556 to 766 s each on 16 vCPUs (AMD EPYC, Intel Xeon)."]}